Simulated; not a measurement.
{"property": "adsorption energy", "adsorbate": "W(NtBu)2(NMe2)2", "adsorbate_name": "bis(tert-butylimido)bis(dimethylamido)tungsten", "adsorbate_formula": "C12H30N4W", "surface": "bare Ru(0001)", "series": ["Adsorption of compounds of W on bare Ru(0001), changing the ligands", "Adsorption of W(NtBu)2(NMe2)2 on the close-packed faces of bare metals, changing the metal", "Adsorption of W(NtBu)2(NMe2)2 on the metals, nitrides and oxides that meet in selective deposition, changing the surface", "Adsorption of W(NtBu)2(NMe2)2 on Ru(0001), changing how the surface is ended"], "definition": "The energy of the slab with one adsorbate, less those of the relaxed clean slab and the free adsorbate, so that a negative one means binding. It has no zero-point, thermal or spin–orbit term.", "method": "Plane-wave PAW DFT, with a dipole correction and Gaussian smearing of 0.2 eV, extrapolated to none. r²SCAN+rVV10 relaxed the slabs at a cutoff of 570 eV with a shifted 2×2 mesh, and their energies are single points with a shifted 3×3 mesh. rev-vdW-DF2 and vdW-DF2 each relaxed the lowest structure and its references again, with no search of its own (so a looser form may be lower in it) and with the slab scaled to its own lattice, at 510 eV (570 for vdW-DF2). The free adsorbate is in a box, at Γ with 0.01 eV of smearing, relaxed from a conformer that the learned potential OrbMol chose. The DFT code's cutoffs are the middle of a smooth edge, and its single points have its search for lower electronic states. The slab's runs have no spin, and that with the adsorbate was tested for a magnetic state.", "slab": "The slab was cut from the bulk crystal, with 4 atomic layers. The lowest 2 are held at the bulk's places. Its pattern was then repeated in a wider cell. Its cell has 100 Ru, and one adsorbate on one side, which is 0.63 per nm².", "search": "The learned potential PET-MAD with D3 and another learned potential proposed poses from 240 starts and 48 further moves. DFT took a few steps in 10 trials, and went on to relax 4. The search was for the whole molecule, and didn't look for its reactions, whose products may lie much lower. Starts were put in contact, so a barrier may lie between the gas and a structure here.", "known_errors": "Against 16 measured energies of NH₃ and small organic molecules on Cu, Ag, Au and Pt, r²SCAN+rVV10 failed our check. It missed them by 0.22 eV on average (31% of their mean), always binding too strongly, and changes between like cases by 0.22 eV (42%). The other methods' errors in the energies were 11% in rev-vdW-DF2, 34% in vdW-DF2 and 55% in RPBE (4 cases). None of those adsorbates had W. Against the RPA on its own structures, on Cu, Ru, Mo and TiN, r²SCAN+rVV10 bound molecules more strongly by 0.42 eV on average (44%, in 38 cases), and atoms and radicals by 0.45 eV (12%, in 17). rev-vdW-DF2 did so by 21% and 13%. In 70 random cases, two searches that were at least as thorough as this one differed by over 0.05 eV in five (by up to 1.2 eV, or about 50%), and in a sixth only one of them found a minimum with the molecule whole. So a lower structure is missed in a few per cent or more. In 25 cases, 1.3 to 2 times the area moved the energy by 0.02 eV on average (1%), and 0.19 at most. On ten metallic faces two more held layers moved CO's and O's energies by 0.06 eV on average (2%), and by 0.13 at most.", "doubts": ["Some of these results are doubtful; see the notes after them."], "adsorption_energy_eV": {"r²SCAN+rVV10": -4.06, "rev-vdW-DF2": -3.33, "vdW-DF2": null}, "why_null": {"vdW-DF2": "It didn't keep this form in that functional. It is split into C10H24N3W (bonded to the surface's Ru) and C2H6N (bonded to the surface's Ru). Within the adsorbate 1 W–N bond opened."}, "agreement": "The 2 functionals agree on the sign. They span 0.73 eV, or 18% of r²SCAN+rVV10's value.", "lower_product_from_another_start": {"about": "So in r²SCAN+rVV10 the whole adsorbate is at best metastable. The barrier to this wasn't calculated and may be high, and other products may lie lower.", "binding": "It is split into C10H24N3W (bonded to the surface's Ru) and C2H6N (bonded to the surface's Ru). Within the adsorbate 1 W–N bond opened.", "energy_from_the_same_zero_eV": {"r²SCAN+rVV10": -4.1, "rev-vdW-DF2": -3.38, "vdW-DF2": -1.64}}, "in_r²SCAN+rVV10": {"geometry": {"about": "A bond here is a distance within 0.4 Å of the sum of two covalent radii, or 0.3 Å with H.", "binding": "Its W is bonded to 1 Ru of the surface; 2 of its N are each bonded to 1 Ru of the surface; 1 of its N is bonded to 2 Ru of the surface; 2 of its H are each bonded to 1 Ru of the surface; 1 of its C is bonded to 1 Ru of the surface.", "bonds_to_the_surface": {"adsorbate W (which had bonds to 4 N) to surface Ru": {"ang": [2.35], "bond_index_ICOBI": [1.12]}, "adsorbate N (which had bonds to 1 C and 1 W) to surface Ru": {"ang": [2.06, 2.15, 2.28], "bond_index_ICOBI": [0.5, 0.45, 0.38]}, "adsorbate N (which had bonds to 2 C and 1 W) to surface Ru": {"ang": [2.15], "bond_index_ICOBI": [0.45]}, "adsorbate H (which had bonds to 1 C) to surface Ru": {"ang": [1.93, 2.04], "bond_index_ICOBI": [0.08, 0.06]}, "adsorbate C (which had bonds to 1 C and 3 H) to surface Ru": {"ang": [2.59], "bond_index_ICOBI": [0.09]}}, "height_of_its_lowest_N_over_the_outermost_Ru_ang": 1.89, "its_most_changed_bonds_free_and_adsorbed_ang": {"W–N": [[1.965, 2.365], [1.766, 2.08], [1.766, 1.897], [1.965, 1.984]], "C–N": [[1.436, 1.502], [1.437, 1.471], [1.451, 1.464], [1.45, 1.455]], "C–H": [[1.092, 1.134], [1.091, 1.115], [1.091, 1.114], [1.088, 1.106]]}, "largest_move_in_the_slab_but_for_H_ang": {"Ru": 0.14}, "shortest_distance_to_its_periodic_images_ang": 4.9}, "parts_of_the_energy_eV": {"straining_the_slab": 0.48, "straining_the_adsorbate": 6.76, "between_its_periodic_images_without_the_slab": -0.01, "joining_the_two_in_those_shapes": -11.29}, "rVV10's_term_within_the_whole_eV": -1.94, "bader_charges_e": {"net_on_the_adsorbate's_atoms": -0.57, "at_its_closest_bonds_before_and_after": {"adsorbate W (which had bonds to 4 N)": [2.5, 1.96], "adsorbate N (which had bonds to 2 C and 1 W)": [-1.22, -1.1], "adsorbate N (which had bonds to 1 C and 1 W)": [-1.24, -1.15], "adsorbate H (which had bonds to 1 C)": [-0.02, -0.03]}}, "dipole_of_the_free_adsorbate_debye": 0.48, "work_function_clean_and_covered_eV": [5.15, 3.48], "d_band_centre_of_the_clean_site_from_the_fermi_level_eV": {"Ru": -1.58}, "other_relaxed_structures": [{"binding": "3 of its N are each bonded to 1 Ru of the surface; 1 of its H is bonded to 1 Ru of the surface.", "closest_bonds": ["adsorbate N (which had bonds to 2 C and 1 W) to surface Ru, 2.14 Å", "adsorbate N (which had bonds to 2 C and 1 W) to surface Ru, 2.14 Å"], "energy_from_the_same_zero_eV": -4.01}, {"binding": "Its W is bonded to 1 Ru of the surface; 3 of its N are each bonded to 1 Ru of the surface; 2 of its H are each bonded to 1 Ru of the surface.", "closest_bonds": ["adsorbate W (which had bonds to 4 N) to surface Ru, 2.61 Å", "adsorbate N (which had bonds to 2 C and 1 W) to surface Ru, 2.14 Å"], "energy_from_the_same_zero_eV": -3.98}], "structure": {"about": "In Å, from the slab's nearest atom, with z along the outward normal.", "cell_ang": [[13.485, 0.0, 0.0], [-6.743, 11.678, 0.0], [0.0, 0.0, 30.0]], "adsorbate": ["W -0.72 4.52 2.15", "C -0.25 0.13 2.57", "C 0.13 1.54 2.99", "C 1.62 1.54 3.36", "C -0.66 1.84 4.27", "N -0.14 2.54 1.90", "H -1.28 0.05 2.23", "H -0.12 -0.59 3.39", "H 0.51 -0.29 1.84", "H 1.91 2.49 3.80", "H 1.83 0.74 4.07", "H 2.24 1.38 2.47", "H -1.73 1.76 4.11", "H -0.41 2.83 4.64", "H -0.38 1.12 5.04", "C -3.20 4.33 4.55", "C -3.67 4.07 3.11", "C -3.99 2.58 2.92", "C -4.96 4.85 2.91", "N -2.61 4.45 2.16", "H -2.27 3.81 4.76", "H -3.05 5.40 4.70", "H -3.95 3.98 5.26", "H -4.65 2.44 2.03", "H -3.10 1.97 2.80", "H -4.59 2.18 3.75", "H -4.81 5.93 2.83", "H -5.65 4.66 3.74", "H -5.54 4.49 2.03", "C 0.34 5.28 4.88", "N 0.67 4.86 3.53", "C 2.10 4.87 3.33", "H 0.88 6.19 5.16", "H -0.73 5.48 4.99", "H 0.62 4.51 5.61", "H 2.49 5.89 3.23", "H 2.38 4.31 2.43", "H 2.62 4.40 4.18", "C -2.17 7.42 2.97", "N -1.05 6.86 2.22", "C 0.13 7.62 2.61", "H -3.10 6.92 2.68", "H -2.28 8.50 2.76", "H -2.02 7.30 4.05", "H 1.06 7.22 2.15", "H 0.29 7.58 3.70", "H 0.04 8.69 2.35"], "nearest_atoms_of_the_slab": ["Ru 0.00 0.00 0.00", "Ru -5.43 4.72 0.00", "Ru -2.75 4.69 0.11", "Ru -4.07 2.33 0.02", "Ru -1.34 7.06 0.10", "Ru -1.31 2.32 0.10", "Ru 1.38 7.06 -0.02", "Ru 1.27 2.42 0.12", "Ru 0.03 4.76 -0.06", "Ru -0.01 9.40 -0.01", "Ru 2.71 4.71 0.00", "Ru -2.73 0.03 -0.02", "Ru 2.73 0.03 0.00", "Ru -4.06 7.06 0.00", "Ru 1.36 -2.33 -0.01", "Ru -2.72 9.41 0.00", "Ru -6.79 2.36 0.00", "Ru 4.05 2.37 0.00", "Ru -5.41 0.02 0.00", "Ru -1.36 -2.33 -0.01", "Ru -8.11 4.71 0.00", "Ru 2.72 9.40 0.00", "Ru -6.76 7.06 0.00", "Ru 4.05 7.05 0.00"]}}, "as_the_other_functionals_relaxed_it": {"rev-vdW-DF2": {"lattice_longer_by_percent": 0.5, "bond_from_its_W_to_Ru_ang": 2.37}}, "orbital_levels_from_the_vacuum_eV": {"about": "An empty level within 1.2 eV of the vacuum is left out.", "r²SCAN+rVV10": {"free_adsorbate": {"highest_filled": -4.67}}}, "notes_on_the_results": {"doubts": ["It counts as whole, but has 1 W–N bond stretched by over 18%, and so has gone part of the way to a reaction."]}, "runs_below": "They are those on the slab with its adsorbate, and any that ran out of memory. The references' had like inputs, and are left out with their warnings. The first steps were stopped after six on purpose, which the DFT code can call a failure.", "run_times": ["relaxations with a learned potential, and not DFT (147 atoms): 40 s on one shared H100.", "search for poses with the learned potential PET-MAD-S 1.6.0 and D3 (147 atoms): 2,597 s on 16 vCPUs (AMD EPYC).", "run in the DFT code that needed more memory, 11 runs: 77 to 342 s each on 8 vCPUs (AMD EPYC, Intel Xeon).", "r²SCAN+rVV10 first steps from several poses in the DFT code, 3 runs (147 atoms): 1,028 to 2,014 s each on 16 vCPUs (AMD EPYC, Intel Xeon).", "r²SCAN+rVV10 relaxation, 4 runs (147 atoms): 427 to 1,703 s each on 16 vCPUs (AMD EPYC).", "r²SCAN+rVV10 single point (147 atoms): 1,565 s on 32 vCPUs (AMD EPYC).", "r²SCAN+rVV10 single point, 3 runs (147 atoms): 777 to 1,132 s each on 16 vCPUs (AMD EPYC).", "rev-vdW-DF2 relaxation, 2 runs (147 atoms): 586 to 1,029 s each on 8 vCPUs (AMD EPYC, Intel Xeon).", "rev-vdW-DF2 single point, 2 runs (147 atoms): 230 to 258 s each on 16 vCPUs (AMD EPYC).", "vdW-DF2 relaxation, 2 runs (147 atoms): 821 to 1,187 s each on 16 vCPUs (AMD EPYC).", "vdW-DF2 single point, 2 runs (147 atoms): 183 to 231 s each on 32 vCPUs (AMD EPYC, Intel Xeon)."]}